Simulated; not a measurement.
{"formula": "BN", "space_group": "R3m", "property": "a calculation that gave no result", "of": {"calculation": "a switching path"}, "method": {"name": "a switching path, for the crystal as relaxed in r²SCAN+rVV10", "program": "The DFT code for the ground state"}, "notes": ["The remaining notes are on the crystal's structure and ground state.", "The gap in r²SCAN+rVV10 is typically 20 to 30% too narrow, by our tests."], "structure": {"cell": {"a": 2.5, "c": 9.759}, "sites": [["B", "3a", 0, 0, 0], ["N", "3a", 0, 0, 0.333]], "relaxed_in": "r²SCAN+rVV10", "starting_structure": "a calculated one from the Materials Project"}, "ground_state": {"method": "r²SCAN+rVV10", "program": "dft", "energy_above_hull_meV_per_atom": 0, "magnetic_order": "none"}, "notes_on_the_results": {"notes": ["The polarisation would be the change from a reference, a non-polar structure halfway to the reversed crystal, and each one that DFT was given couldn't be relaxed, or changed too far as it relaxed."]}, "run_times": {"this_calculation": ["r²SCAN+rVV10 relaxation, 3 runs (2 atoms): from 8 s (360 k-points, 6 steps) to 14 s (486 k-points, 15 steps) on 4 vCPUs, summing to 35 s."]}}